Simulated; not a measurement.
{"formula": "ZrW2", "space_group": "Fd-3m", "property": "electric field gradients and quadrupole couplings", "method": {"name": "r²SCAN", "program": "dft", "known_error": "In our tests on 74 crystals, 83 quadrupole couplings of various elements lay typically 10% from the measured ones, and within 25% four times in five, though small ones can be far off."}, "notes": ["The gradients are for atoms at rest. Vzz is the tensor's principal value of largest size.", "Spin–orbit coupling is left out, which can move the gradients at and beside W. In our tests it moved some heavy elements' by next to nothing, and Bi's in Bi₂Se₃ by over half.", "We haven't compared a gradient at W with measurement, so the known error doesn't cover it."], "caution": "The crystal's structure or ground state is in some doubt; see the notes after the results.", "structure": {"origin_choice": 2, "cell": {"a": 7.632}, "sites": [["Zr", "8a", 0.125, 0.125, 0.125], ["W", "16d", 0.5, 0.5, 0.5]], "relaxed_in": "r²SCAN", "starting_structure": "a measured one from the Crystallography Open Database"}, "values": {"sites": {"Zr": {"Vzz_1e21_V_per_m2": 0.0}, "W": {"Vzz_1e21_V_per_m2": -12.0, "asymmetry": 0.0, "Vzz_axis": "along ⟨111⟩"}}}, "ground_state": {"method": "r²SCAN", "program": "dft", "energy_above_hull_meV_per_atom": 0, "magnetic_order": "none"}, "notes_on_the_results": {"notes": ["By Löwdin's projections, W's d orbitals hold 5.06 electrons, and dxy + dx²−y² − (dxz + dyz)/2 − dz² is −0.05, with z along the axis of Vzz. These counts move charge from anions to cations, so they compare only between sites with like neighbours, and to about 0.03 electron. A positive imbalance makes Vzz more positive, but uneven p orbitals, which aren't counted, often outweigh it.", "The remaining notes are on the crystal's structure and ground state.", "Learned potentials relaxed some other structures of this formula and put them higher, and DFT didn't calculate them, so one may still be lower."]}, "run_times": {"this_property": ["r²SCAN single point with electric field gradients, 2 runs (6 atoms): 4 s (12×12×12 k-mesh) and 6 s (15×15×15 k-mesh) on 4 vCPUs (AMD EPYC).", "r²SCAN single point (6 atoms, 9×9×9 k-mesh): 4 s on 4 vCPUs (AMD EPYC).", "Together these used 56 vCPU-seconds."]}}